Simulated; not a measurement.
{"formula": "Au2TiIn", "space_group": "Fm-3m", "property": "orbital make-up of the electronic states", "method": {"name": "r²SCAN, with Löwdin's projections of the states", "program": "our DFT code", "known_error": "In our tests on 61 crystals, our DFT code and VASP agreed within 0.05 eV on a centre and 1 point on a share nine times in ten, but another choice of orbitals often changes a share by 10 to 60% of itself, and typically moves a centre by 0.1 eV, or by 0.3 for an early metal's d and 0.7 for a metal's p."}, "notes": ["Our DFT code projects the states on free atoms' orbitals, made orthogonal by Löwdin's method, and our own script averages over energy, so counts and shares are approximate.", "A shell's centre is the mean energy of the middle 80% of its filled states, over all its element's atoms, and its marks are the means around their 10% and 90% points. Its count includes its share of the bonds, so a formally empty shell has one too.", "Energies are from the Fermi level, and states are counted down to −12 eV, or −17 for Ti 3d, In 5s and In 5p. A shell may have gaps between its marks, so its centre is a mean and needn't be a level. Weight in a distant band can pull a mark far out, and the centre too.", "Densities of states are of both spins, and are converged to about 5%, except beside narrow peaks and in dips. Those at the Fermi level are averaged over about 0.1 eV, so beside a steep edge they take in its tail.", "The rest of the states lies in shells that aren't named, such as most elements' outer s, or in no orbital, as between the atoms. Most metals' empty p shells aren't projected on, so their neighbours' counts and shares take in part of that weight.", "These states are calculated without spin–orbit coupling, which would split Au 5d and In 5p."], "caution": "The crystal's structure or ground state is in some doubt; see the notes after the results.", "structure": {"cell": {"a": 6.613}, "sites": [["Au", "8c", 0.25, 0.25, 0.25], ["Ti", "4a", 0, 0, 0], ["In", "4b", 0.5, 0.5, 0.5]], "relaxed_in": "r²SCAN", "starting_structure": "a measured one from the Crystallography Open Database"}, "values": {"filled_shells": {"Au 5d": {"electrons_per_atom": 9.6, "centre_eV": -5.41, "lower_mark_eV": -6.5, "upper_mark_eV": -3.9}, "Ti 3d": {"electrons_per_atom": 2.9, "centre_eV": -2.06, "lower_mark_eV": -6.0, "upper_mark_eV": -0.3}, "In 5s": {"electrons_per_atom": 1.3, "centre_eV": -6.9, "lower_mark_eV": -9.4, "upper_mark_eV": -2.1}, "In 5p": {"electrons_per_atom": 2.7, "centre_eV": -3.97, "lower_mark_eV": -7.3, "upper_mark_eV": -0.9}}, "states_at_the_fermi_level_per_eV_per_atom": 0.38, "mean_states_per_eV_per_atom_in_ranges_from_the_fermi_level": {"−1.5 to 0 eV": 0.47, "−0.3 to 0 eV": 0.37, "0 to 0.3 eV": 0.49, "0 to 1.5 eV": 1.08}, "shares_at_the_fermi_level_percent": {"Ti 3d": 66, "In 5p": 13, "Au 5d": 9, "In 5s": 1, "the rest": 11}, "states_at_the_fermi_level_per_eV_per_atom_of_its_element": {"Au 5d": 0.069, "Ti 3d": 1.0, "In 5s": 0.012, "In 5p": 0.19}}, "ground_state": {"method": "r²SCAN", "program": "our DFT code", "energy_above_hull_meV_per_atom": 77, "magnetic_order": "antiferromagnetic"}, "notes_on_the_results": {"notes": ["Within 1.5 eV of the Fermi level the density of states, per eV and atom and averaged over about 0.1 eV, is highest (1.88) at +0.70 eV. It stays above half of that from +0.33 to +0.97 eV. Within 1.5 eV of the Fermi level it is lowest (0.36) at −0.10 eV.", "The remaining notes are on the crystal's structure and ground state.", "Only some starts reach its moments, and DFT often gives such a metal moments that the real one lacks, so this one's may not be real.", "In its magnetic order, a distortion strains the crystal by up to 1.6%, which is averaged out in the structure that is given."]}, "run_times": {"this_property": ["Our DFT code, r²SCAN single point with density of states (8 atoms, 384 k-points, 1,960-point k-mesh for the density of states, spin-polarised): 30 s on 16 vCPUs (AMD EPYC)."]}}